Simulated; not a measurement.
{"formula": "Sm2Ti2O5S2", "space_group": "I4/mmm", "property": "point defect", "of": {"defect": "N on S's site"}, "method": {"name": "HSE06 supercell at one k-point, with the atoms held where r²SCAN left them after a search in PBEsol, and corrected for its size", "program": "VASP 6.6.1, with our DFT code for the band gap and the permittivities, and pydefect 0.10.1 for the correction", "known_error": "Only two deep acceptors' levels were checked, which were 0.06 and 0.13 eV deeper than measured; it binds localised holes less deeply than our study in r²SCAN, by up to 2 eV in the widest gaps."}, "notes": ["Charges from +1 to −1 were calculated, in a supercell of 99 atoms whose images lie 11.4 Å apart. There, at one mean-value k-point, away from Γ, VASP relaxed nine defect structures with PBEsol, and then, with r²SCAN, the best at each charge that the defect held. A relaxation stops, often at its first step in the second functional, once it is predicted to gain under 4 meV more in the first or 8 meV in the second, and that gain is counted. One that runs out of steps may have up to 50 meV left. The size correction (after Kumagai and Oba) uses a static permittivity of 24 to 59 by axis.", "Only the nearest neighbours are listed, so longer bonds may be left out.", "The remaining notes are on the crystal's structure and ground state.", "Sm is calculated as trivalent, with its 4f electrons held in the core, so their moment and levels are left out. Its PAW file is pslibrary's, regenerated with an added f projector that was set by agreement with VASP.", "Sm's empty 4f level may really lie below the conduction band, and narrow the gap.", "The gap in r²SCAN is typically 20 to 30% too narrow, by our tests."], "values": {"host_band_gap_eV": 1.98, "stable_charges": [0, -1], "further_charges_may_be_stable": true, "transition_levels": [{"charges": "0/-1", "above_valence_band_eV": 0.21, "below_conduction_band_eV": 1.76}]}, "structure": {"cell": {"a": 3.816, "c": 23.136}, "sites": [["Sm", "4e", 0, 0, 0.3344], ["Ti", "4e", 0, 0, 0.0776], ["O", "2a", 0, 0, 0], ["O", "8g", 0, 0.5, 0.0972], ["S", "4e", 0, 0, 0.2038]], "relaxed_in": "r²SCAN", "starting_structure": "a measured one from the Crystallography Open Database"}, "ground_state": {"method": "r²SCAN", "program": "our DFT code", "energy_above_hull_meV_per_atom": 0, "magnetic_order_without_4f_moments": "none"}, "notes_on_the_results": {"notes": ["VASP then ran HSE06 on two of the defect's structures and on the perfect cell, with the atoms held. Those are the states that were stable in r²SCAN or might become so, and the hybrid hasn't tested any other charge. The valence-band top is the perfect cell's highest level, moved by r²SCAN's step from its k-point to the true top, and the gap of 2.0 eV is HSE06's by our DFT code. The 4f electrons of Sm are held in the core, so any band edge, level or trapping that they would bring is left out.", "As the Fermi level rises through the gap, the defect's charge goes from 0 to −1. (0/−1) lies 0.21 eV above the valence-band top and 1.76 eV below the conduction-band bottom. No positive state was found to be stable in the gap (but no starting structure put a second hole into the first one's distortion).", "Counting from the valence-band top, the study from r²SCAN's energies, in the same gap, has (0/−1) at 0.24 eV. That study's energy at a charge of 0 isn't plain r²SCAN's, whose self-interaction tends to spread a carrier. The trapped hole's energy is taken from its orbital, as calculated in the same structure without that carrier.", "At a charge of −1, it has 1 Ti at 1.88 Å, 4 Sm at 2.63 Å and 4 O at 2.68 Å, where S had 5 Sm at 2.84 to 3.02 Å, 1 Ti at 2.92 Å, 4 O at 3.12 Å and 4 S at 3.44 Å (of which 1 Sm is now 3.81 Å away and 4 S are now 3.84 Å away), and lies 0.7 Å off the site. At a charge of 0, with one unpaired electron and 75% of the atoms' spin on one N, it has 1 Ti at 2.11 Å, 4 O at 2.52 to 2.73 Å and 4 Sm at 2.56 to 2.74 Å, where S had 5 Sm at 2.84 to 3.02 Å, 1 Ti at 2.92 Å, 4 O at 3.12 Å and 4 S at 3.44 Å (of which 1 Sm is now 3.78 Å away and 4 S are now 3.79 to 3.86 Å away), and lies 0.7 Å off the site."]}, "run_times": {"this_property": ["Our DFT code, r²SCAN single point (11 atoms, 49 k-points): 6 s on 4 vCPUs (AMD EPYC).", "Our DFT code, HSE06 single point with band energies (11 atoms, 147 k-points, bands at 1 k-point): 1.9 min on 16 vCPUs (AMD EPYC).", "Our DFT code, r²SCAN single point with band energies (11 atoms, 144 k-points, bands at 4 k-points): 11 s on 4 vCPUs (AMD EPYC).", "Our DFT code, r²SCAN DFPT Γ-point phonons, permittivity and Born charges with their ground state (11 atoms, 128 k-points, 512-point k-mesh for the field's response in a reduced basis, 1,536-point k-mesh for the sum of the electric susceptibility): 7.8 min on 16 vCPUs (AMD EPYC).", "pydefect, finite-size charge corrections, 20 runs: 2 to 4 s each on 4 vCPUs (Intel Xeon), summing to 53 s.", "Its runs, timed or not, include those on the perfect crystal, and the semilocal search for the defect's structures."]}}